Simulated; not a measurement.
{"formula": "La2PdAgZn4", "space_group": "Amm2", "property": "Bader charges", "method": {"name": "r²SCAN, with Bader's analysis of the density", "program": "our DFT code", "known_error": "In our tests on over 100 crystals, our DFT code's and VASP's mean charges of an element differed by 0.01 e in the median, and by about 0.3 e at most, in perchlorates, where our DFT code's match a calculation with all the electrons."}, "notes": ["A Bader charge is not an oxidation state: in a salt it's usually smaller, and in an alloy it also counts how the atoms share the space.", "Our own script averages the atoms' charges, and gives any maximum of the density on a bond between two like atoms of a non-metal or metalloid to those atoms.", "Electrons between the atoms, as in an electride, count as an atom's unless the density has a maximum there."], "values": {"mean_charges_e": {"La": 1.4, "Pd": -1.03, "Ag": -0.79, "Zn": -0.25}, "mean_basin_volumes_Å3": {"La": 22.4, "Pd": 22.6, "Ag": 22.0, "Zn": 18.1}}, "structure": {"cell": {"a": 7.032, "b": 4.587, "c": 10.037}, "sites": [["La", "2a", 0, 0, 0], ["La", "2b", 0.5, 0, 0.1666], ["Pd", "2a", 0, 0, 0.2856], ["Ag", "2b", 0.5, 0, 0.8721], ["Zn", "4c", 0.1828, 0, 0.711], ["Zn", "4c", 0.3114, 0, 0.4506]], "relaxed_in": "r²SCAN", "starting_structure": "a calculated one from the Open Quantum Materials Database"}, "ground_state": {"method": "r²SCAN", "program": "our DFT code", "energy_above_hull_meV_per_atom": 22, "magnetic_order": "none"}, "run_times": {"this_property": ["Our DFT code, r²SCAN single point with Bader charges (8 atoms, 576 k-points): 55 s on 4 vCPUs (AMD EPYC)."]}}